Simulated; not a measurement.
{"formula": "AcTc2O8I", "space_group": "P-3m1", "property": "effective masses", "method": {"name": "r²SCAN without spin–orbit coupling or phonons, as the bare bands' conductivity masses, averaged over each edge's carriers at 300 K", "program": "The DFT code and BoltzTraP2 26.3.1"}, "notes": ["A carrier's mass is the harmonic mean over directions.", "The distance to the next band is the least at one k-point, among the states within 0.1 eV of the edge.", "Spin–orbit coupling on its heavy atoms can change the masses markedly.", "Values are capped at 50 mₑ. A heavier mass is only rough, and the interpolation's noise can make it far too light.", "The remaining notes are on the crystal's structure and ground state.", "The gap in r²SCAN is typically 20 to 30% too narrow, by our tests.", "With spin–orbit coupling a gap in r²SCAN is usually too narrow, so it needn't be nearer the real one than the gap without."], "caution": "Some of these results are doubtful; see the notes after them.", "structure": {"cell": {"a": 7.048, "c": 6.689}, "sites": [["Ac", "1a", 0, 0, 0], ["Tc", "2d", "1/3", "2/3", 0.2085], ["O", "2d", "1/3", "2/3", 0.4594], ["O", "6i", 0.2001, 0.7999, 0.1229], ["I", "1b", 0, 0, 0.5]], "relaxed_in": "r²SCAN", "starting_structure": "a calculated one from the Alexandria database"}, "values": {"electron_mass_mₑ": 1.7, "electron_masses_by_direction_mₑ": {"in the ab plane": 1.4, "along c": 3.3}, "electron_density_of_states_mass_mₑ": 2.7, "effective_density_of_conduction_states_at_300_K_per_cm3": 1.1e+20, "conduction_bottom_at": "Γ", "distance_to_the_next_conduction_band_eV": 0.0, "hole_mass_mₑ": 28, "hole_masses_by_direction_mₑ": {"in the ab plane": 23, "along c": "over 50"}, "hole_density_of_states_mass_mₑ": 32, "effective_density_of_valence_states_at_300_K_per_cm3": 4.5e+21, "valence_top_at": "K", "distance_to_the_next_valence_band_eV": 0.0}, "ground_state": {"method": "r²SCAN", "program": "dft", "energy_above_hull_meV_per_atom": 0, "magnetic_order": "none"}, "notes_on_the_results": {"notes": ["Two bands meet at the conduction bottom, to within 5 meV.", "Holes, whose edge lies at K: 22.8 mₑ in the ab plane and 51 along c, with a harmonic mean of 27.9. Their density-of-states mass, with all bands and valleys, is 31.9 mₑ. Two bands meet at the edge, to within 5 meV."], "on_the_method": {"known_error": "We have no test on bands as narrow as its holes', whose masses depend strongly on the functional, and whose real carriers often hop as small polarons, while in our tests the electrons' masses of 12 semiconductors were 8% off HSE06's."}}, "run_times": {"this_property": ["r²SCAN single point with band energies, 2 runs (12 atoms, 48 k-points): 20 s (bands at 27 k-points) and 20 s (bands at 1 k-point) on 4 vCPUs (Intel Xeon).", "r²SCAN single point with band energies, 4 runs (12 atoms, 48 k-points): from 14 s (bands at 152 k-points) to 31 s (bands at 320 k-points) on 16 vCPUs, summing to 83 s.", "BoltzTraP2, band interpolation and Boltzmann transport (12 atoms, 6 bands, 320 irreducible k-points): 4 s on 4 vCPUs (Intel Xeon).", "Together these used 25 vCPU-minutes."]}}